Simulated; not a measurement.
{"fragment": "CH3C(O)CHC(CH2)O", "formula": "C5H6O2", "face": "Ru(10-11)", "about": "Part of a network of reactions for the thermal atomic layer deposition of Ru on itself. The slab was cut from the crystal at rev-vdW-DF2's lattice (a = 2.711, c = 4.276 Å), and is 6.5 Å thick, with its lowest 50% of atoms held. In rev-vdW-DF2 its surface energy is 10% above that of the lowest face that was tried, (0001). In rev-vdW-DF2's tests of this slab with Cl, CO and an adatom, a finer k-mesh than the energies' moved an energy of adsorption by up to 0.02 eV (1.0%), a wider cell (where the site was the same) by 0.008 eV (0.4%), and more held layers by 0.09 eV (4.8%), where the percentages are of those energies' mean size.", "method": "Plane-wave PAW DFT. rev-vdW-DF2 made the structures and vibrations, from starts that learned potentials proposed, and r²SCAN+rVV10, optB88-vdW and RPBE are single points on those structures. optB88-vdW is close kin to rev-vdW-DF2, so their agreement shows little, and RPBE has no dispersion, so it binds large fragments too weakly. A star marks what is adsorbed. Each fragment is alone in its cell on a clean face, where a film that grows is crowded and rough. Energies are electronic, with no zero-point energy unless they say so. The slab is Ru56, with its lowest 28 atoms held, in a cell of 0.93 nm² by 25 Å, with a dipole correction. Its k-mesh is 2×2 shifted for structures and 3×3 for energies, which are extrapolated from a Gaussian smearing of 0.2 eV. Each energy had a search for lower electronic states. rev-vdW-DF2's also tested for a magnet, and the other methods have spin only where it found one. Free molecules and solids were relaxed in rev-vdW-DF2 too, in cells and meshes of their own, and each method has one cutoff for them and the slab. Atoms count as bonded within 1.22 times the sum of their covalent radii plus 0.1 Å, and hollows of different stacking aren't told apart. Wavenumbers are with the slab held still, so by the reduced mass the stretch of a bond to one of its atoms is too low, by up to about half where that atom is much the lighter.", "search": "The learned potential PET-MAD relaxed 112 starts, which were made by docking it at random sites. It then tried 96 changes to the lowest. Another learned potential relaxed 144 more starts. DFT relaxed 5 of the proposed structures.", "known_errors": ["Against 9 binding energies of H, O and small molecules on Ru, Rh and Ir, derived from measurements, the mean absolute error was 0.33 eV (29% of the mean size) in rev-vdW-DF2, 0.49 (43%) in r²SCAN+rVV10, 0.33 (29%) in optB88-vdW and 0.29 (25%) in RPBE. In rev-vdW-DF2, all of them were too strong. RPBE's error is mostly that of NH₃ and two alkanes, which it binds too weakly or not at all. In rev-vdW-DF2, 7 differences between them of over 0.2 eV (0.61 on average) were 25% off, and 100% had the right sign. So rev-vdW-DF2 missed our pass mark (0.2 eV and 25%, with differences under 50% off and 85% right in sign). Trends between faces are barely tested. No measured case had a halogen, a precursor or a large ligand, or was on Mo or a compound.", "A random 75 early fragments were searched again, about three times as hard and from another seed. In rev-vdW-DF2 that found a state over 0.1 eV lower (3% of a mean formation energy) in 6 of them, by at most 0.8 eV. The larger ones among them had had about 50 to 65 starts on PET-MAD, where later ones have 112."], "first_starts_that_became_something_else_on_PET-MAD": {"cyclo[C(O)CH(C(CH3)(O))CH2]*": 1, "CH3C(O)CHC(CH)O* + H*": 1}, "formation_energy_eV": {"reaction": "5 CH4(g) + 2 H2O(g) → CH3C(O)CHC(CH2)O* + 9 H2(g)", "rev-vdW-DF2": 3.07, "r²SCAN+rVV10": 3.43, "optB88-vdW": 3.03, "RPBE": 5.76, "range": "2.73 eV, 71% of their mean size (0.40 eV without RPBE)", "signs": "agree"}, "in_rev-vdW-DF2": {"bonded": "C to 1 Ru (×4); O to 2 Ru (×2)", "bonds_to_the_slab_Å": {"C1–Ru(s)": [2.17], "C4–Ru(s)": [2.52], "O5–Ru(s)": [2.15, 2.18], "C6–Ru(s)": [2.14], "C8–Ru(s)": [2.14], "O13–Ru(s)": [2.1, 2.18]}, "own_bonds_Å": {"C1–C4": 1.44, "C4–O5": 1.36, "C4–C6": 1.45, "C6–C8": 1.48, "C8–C9": 1.51, "C8–O13": 1.37}, "bader_charge_e": -1.13, "bader_charges_e": {"C1": -0.15, "C4": 0.49, "O5": -1.04, "C6": -0.13, "C8": 0.44, "C9": 0.03, "O13": -0.98}, "work_function_eV": {"clean": 5.2, "with_it": 4.52}, "d_band_centre_of_the_bonded_atoms_when_clean_eV": -1.38, "largest_move_of_a_slab_atom_Å": 0.13, "wavenumbers_cm-1": "120 134 154 197 209 229 293 326 344 381 415 467 491 531 590 606 662 766 842 860 879 945 979 1004 1149 1182 1209 1239 1344 1360 1414 1421 1423 2911 2973 2996 3008 3034 3089", "poses_and_their_eV_above_it_on_the_structures_mesh": [["C to 1 Ru (×4); O to 2 Ru (×2)", 0.0], ["C to 1 Ru (×4); O to 2 Ru (×2)", 0.15], ["C to 1 Ru (×3); O to 2 Ru; H to 1 Ru; O to 1 Ru", 0.18], ["C to 2 Ru; C to 1 Ru (×3); O to 2 Ru; O to 1 Ru", 0.23], ["C to 1 Ru (×3); C to 2 Ru; O to 2 Ru (×2)", 0.33]], "structure_Å": "C1 0.00 0.00 2.18; H2 -0.77 0.68 2.55; H3 0.06 -0.95 2.72; C4 1.25 0.60 1.81; O5 1.25 1.94 1.52; C6 2.50 -0.13 1.83; H7 2.44 -1.12 2.30; C8 3.82 0.52 1.99; C9 4.07 1.49 3.12; H10 5.08 1.92 3.06; H11 3.98 0.95 4.09; H12 3.32 2.29 3.10; O13 4.88 -0.29 1.68; Ru(s) -0.29 -0.37 0.07; Ru(s) 2.36 2.39 -0.26; Ru(s) -0.30 2.43 0.08; Ru(s) 2.37 -0.35 -0.29; Ru(s) 4.65 1.07 0.10; Ru(s) 4.63 -1.74 0.06"}, "run_times": ["a search for a fragment's poses with the learned potential PET-MAD (69 atoms): 512 s on 16 vCPUs (AMD EPYC).", "relaxations with a learned potential, and not DFT (69 atoms): 28 s on one shared H100.", "rev-vdW-DF2 relaxation of a slab, 6 runs (56 to 69 atoms): 27 to 310 s each on 16 vCPUs (AMD EPYC, Intel Xeon).", "rev-vdW-DF2 single point on a slab, with a search for lower electronic states, 3 runs (56 to 69 atoms): 19 to 455 s each on 16 vCPUs (AMD EPYC).", "r²SCAN+rVV10 single point on a slab, with a search for lower electronic states, 2 runs (56 to 69 atoms): 107 to 242 s each on 16 vCPUs (AMD EPYC).", "optB88-vdW single point on a slab, with a search for lower electronic states, 2 runs (56 to 69 atoms): 68 to 130 s each on 16 vCPUs (Intel Xeon).", "RPBE single point on a slab, with a search for lower electronic states, 2 runs (56 to 69 atoms): 29 to 42 s each on 16 vCPUs (AMD EPYC).", "rev-vdW-DF2 force constants of an adsorbate by finite differences in the DFT code, 3 runs (69 atoms): 428 to 565 s each on 16 vCPUs (AMD EPYC, Intel Xeon)."]}